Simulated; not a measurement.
{"material": "amorphous Be₂Nb₂O₇ on Si", "family": "amorphous insulators on silicon, germanium and other cubic channels", "design": {"channel": "Si", "host": "Nb", "guest": "Be", "share": 0.5, "nitrogen": 0}, "what": "one cell of amorphous Be₂Nb₂O₇", "formula": "Be20Nb20O70", "method": "Quenched from the melt with the learned potential PET-MAD, which also gave the vibrations, and relaxed with its cell in r²SCAN (our DFT code). The gap with vibrations is from one snapshot, so its difference from the gap at rest is noisy. A gap is at Γ. It passes over one filled level for every 20 anions, and up to as many empty ones that are spread over fewer than ten atoms. Our DFT code is version 0.2.0, and VASP is version 6.6.1, in our patched build r10. PET-MAD gives forces in two ways, as the gradient of its energy and by a quicker direct prediction, which needn't agree with it. This cell was quenched with the gradient, and the glasses in the method's own check against measurements with the direct forces. The optical permittivity is from r²SCAN in VASP.", "check_against_measurements": {"summary": "This method failed its check, against internal photoemission from one group on 12 channels and photoemission from seven groups on silicon. Between channels, a change in the insulator's conduction edge over the channel's valence edge was 0.68 eV off (root mean square), where 0.5 was allowed and predicting no change gives 0.70. A change of insulator was 0.69 eV off for electrons, against 0.64, and 0.87 for holes, against 0.92. Without silica, both were about twice as far off as predicting no change. Against internal photoemission, the conduction edges of insulators other than silica lay 0.5 eV too low on silicon, on average, and 0.5 eV too high on germanium. Barriers for holes were 0.7 eV too high on average, and Al₂O₃'s and HfO₂'s on silicon 0.9 to 2.3 eV too high. Nine of the alloy channels weren't compared, SiGe among them. The channel's gap, which the barrier for electrons subtracts, is unchecked, as are the density, the permittivity and the bonds.", "properties": {}}, "caveats": ["By our own rule, a cell is partly crystallised if its cations' strongest Bragg peak is over half a perfect crystal's. Glassy ones have 0.15 to 0.4 of it, and some lie between.", "The hybrid's gaps of these glasses can miss those of real films by about 2 eV either way. Silica's is 9.9 eV against a measured 8.9 (Afanas'ev and Stesmans, 2000)."], "quench_ps": 13.8, "partly_crystallised": false, "density_g_cm3": 3.372, "optical_permittivity_zz": 3.207, "gap_ev": {"r2scan": 3.679, "hse06": 4.767, "dielectric_dependent_pbe0": 6.122, "dielectric_dependent_pbe0_with_vibrations": 5.675}, "cations": {"Be": {"anions_around": 3.6, "median_bond_angstrom": 1.604}, "Nb": {"anions_around": 5.4, "median_bond_angstrom": 1.965}}, "largest_force_left_ev_angstrom": 0.045, "structure_from_learned_potential": {"lattice_angstrom": [[11.627, 0.0, 0.0], [0.0, 11.627, 0.0], [0.0, 0.0, 11.627]], "sites_fractional": [["Nb", 0.157, 0.8322, 0.0636], ["O", 0.7365, 0.4639, 0.7179], ["O", 0.7192, 0.104, 0.617], ["Nb", 0.7233, 0.6548, 0.1956], ["Be", 0.184, 0.6062, 0.8767], ["Nb", 0.9225, 0.8899, 0.2565], ["O", 0.079, 0.363, 0.6954], ["Be", 0.1314, 0.8852, 0.4535], ["Be", 0.3018, 0.5082, 0.3097], ["O", 0.1242, 0.4844, 0.8845], ["Be", 0.2782, 0.7638, 0.324], ["O", 0.813, 0.5144, 0.2017], ["O", 0.1192, 0.5827, 0.5381], ["Be", 0.2673, 0.9214, 0.8433], ["Be", 0.9658, 0.8617, 0.5209], ["Be", 0.061, 0.473, 0.7722], ["O", 0.9659, 0.0458, 0.2495], ["O", 0.1602, 0.0141, 0.4329], ["Be", 0.081, 0.7678, 0.8346], ["O", 0.297, 0.8574, 0.9721], ["O", 0.4215, 0.6957, 0.0705], ["O", 0.2382, 0.4426, 0.4039], ["O", 0.264, 0.0576, 0.8628], ["Nb", 0.939, 0.4239, 0.1593], ["O", 0.2767, 0.4622, 0.6473], ["O", 0.4246, 0.3907, 0.8272], ["Be", 0.4389, 0.9452, 0.3762], ["O", 0.2074, 0.7823, 0.2], ["O", 0.7056, 0.091, 0.8749], ["O", 0.9473, 0.5306, 0.7289], ["O", 0.6122, 0.7933, 0.2427], ["O", 0.5578, 0.9498, 0.7083], ["O", 0.4323, 0.9067, 0.5089], ["O", 0.7659, 0.6884, 0.7612], ["Nb", 0.6212, 0.1009, 0.7558], ["Nb", 0.1007, 0.0779, 0.9093], ["O", 0.954, 0.3997, 0.0092], ["O", 0.5323, 0.4856, 0.6437], ["O", 0.3468, 0.1966, 0.0236], ["O", 0.2027, 0.2475, 0.5152], ["Be", 0.8195, 0.8096, 0.7808], ["O", 0.8138, 0.159, 0.4206], ["O", 0.9266, 0.9851, 0.5671], ["O", 0.5149, 0.6634, 0.7756], ["Nb", 0.1524, 0.4135, 0.5342], ["Nb", 0.4721, 0.8344, 0.6379], ["O", 0.1293, 0.8999, 0.8214], ["O", 0.3513, 0.691, 0.6138], ["Nb", 0.83, 0.1417, 0.2718], ["O", 0.7318, 0.9049, 0.494], ["Be", 0.0876, 0.371, 0.9552], ["O", 0.3018, 0.4499, 0.1892], ["O", 0.0695, 0.5047, 0.1997], ["Be", 0.7877, 0.9867, 0.5971], ["O", 0.1689, 0.3526, 0.0664], ["O", 0.2056, 0.1937, 0.2475], ["Nb", 0.3924, 0.5181, 0.7419], ["O", 0.8162, 0.7444, 0.3143], ["O", 0.0888, 0.8543, 0.5943], ["O", 0.9102, 0.2761, 0.224], ["O", 0.148, 0.6795, 0.752], ["O", 0.7503, 0.3293, 0.5628], ["O", 0.5942, 0.2158, 0.4511], ["Be", 0.4893, 0.2805, 0.7973], ["O", 0.5524, 0.8367, 0.9369], ["O", 0.1292, 0.9998, 0.0503], ["O", 0.9498, 0.7713, 0.7965], ["O", 0.4676, 0.155, 0.8317], ["O", 0.7699, 0.9675, 0.2383], ["Be", 0.7213, 0.2013, 0.521], ["Nb", 0.1928, 0.7083, 0.5948], ["Nb", 0.8865, 0.3895, 0.6407], ["Nb", 0.4306, 0.7593, 0.9086], ["O", 0.5754, 0.5846, 0.2218], ["O", 0.8906, 0.7519, 0.5498], ["Be", 0.3641, 0.1321, 0.9062], ["Nb", 0.9874, 0.9596, 0.72], ["O", 0.217, 0.7856, 0.4399], ["Be", 0.6549, 0.3686, 0.6558], ["O", 0.3641, 0.8508, 0.7732], ["Be", 0.6472, 0.9202, 0.2626], ["O", 0.4363, 0.2669, 0.2428], ["O", 0.3232, 0.6062, 0.865], ["O", 0.9879, 0.831, 0.1294], ["Be", 0.0356, 0.2415, 0.7545], ["Nb", 0.5415, 0.1647, 0.3181], ["O", 0.0077, 0.8592, 0.3895], ["Be", 0.8978, 0.6489, 0.7581], ["O", 0.6746, 0.1797, 0.2236], ["O", 0.3945, 0.8419, 0.2962], ["O", 0.5949, 0.2714, 0.7201], ["O", 0.7267, 0.5916, 0.528], ["O", 0.0672, 0.1034, 0.7232], ["O", 0.1205, 0.7105, 0.96], ["O", 0.6011, 0.7442, 0.5803], ["Nb", 0.7552, 0.7506, 0.4765], ["O", 0.8143, 0.9262, 0.7255], ["O", 0.9894, 0.3961, 0.5039], ["O", 0.078, 0.2403, 0.894], ["Nb", 0.2351, 0.1419, 0.4009], ["Nb", 0.4634, 0.7075, 0.2201], ["Be", 0.1784, 0.4619, 0.1421], ["O", 0.3849, 0.0872, 0.3857], ["O", 0.5551, 0.9976, 0.3152], ["O", 0.7457, 0.7002, 0.0579], ["Nb", 0.6502, 0.5995, 0.6748], ["O", 0.9568, 0.0138, 0.8813], ["O", 0.9002, 0.2645, 0.7297], ["O", 0.3454, 0.6344, 0.3117], ["Nb", 0.3, 0.2796, 0.1458]]}, "structure_after_r2scan": {"lattice_angstrom": [[11.807, 0.092, 0.178], [0.092, 11.408, -0.026], [0.178, -0.026, 11.551]], "sites_fractional": [["Nb", 0.1558, 0.8341, 0.0663], ["O", 0.7331, 0.4615, 0.7356], ["O", 0.7195, 0.1054, 0.6169], ["Nb", 0.7237, 0.6521, 0.1934], ["Be", 0.1854, 0.6071, 0.8736], ["Nb", 0.9218, 0.8829, 0.2619], ["O", 0.0802, 0.3656, 0.6932], ["Be", 0.1299, 0.882, 0.4516], ["Be", 0.3009, 0.5085, 0.3054], ["O", 0.1239, 0.4868, 0.8792], ["Be", 0.2827, 0.7665, 0.3211], ["O", 0.8143, 0.5115, 0.2085], ["O", 0.1192, 0.5842, 0.5392], ["Be", 0.2631, 0.9228, 0.8399], ["Be", 0.9681, 0.8565, 0.5249], ["Be", 0.0576, 0.4769, 0.7702], ["O", 0.9649, 0.0396, 0.2569], ["O", 0.1577, 0.0104, 0.4223], ["Be", 0.0789, 0.7699, 0.8379], ["O", 0.2933, 0.8614, 0.9699], ["O", 0.423, 0.6946, 0.0671], ["O", 0.2371, 0.4396, 0.3984], ["O", 0.2575, 0.0612, 0.8587], ["Nb", 0.9428, 0.4246, 0.1606], ["O", 0.2792, 0.4607, 0.6391], ["O", 0.4149, 0.3862, 0.8197], ["Be", 0.441, 0.9463, 0.3765], ["O", 0.2101, 0.7861, 0.2014], ["O", 0.6948, 0.0885, 0.8811], ["O", 0.9435, 0.5343, 0.7283], ["O", 0.6133, 0.7923, 0.2393], ["O", 0.5643, 0.9402, 0.7047], ["O", 0.4366, 0.9008, 0.5077], ["O", 0.7653, 0.6974, 0.7682], ["Nb", 0.6202, 0.0965, 0.7576], ["Nb", 0.0964, 0.0805, 0.9097], ["O", 0.9574, 0.4098, 0.0084], ["O", 0.5413, 0.4824, 0.6476], ["O", 0.3482, 0.1941, 0.0198], ["O", 0.1982, 0.2434, 0.5153], ["Be", 0.8194, 0.8182, 0.7936], ["O", 0.8099, 0.1655, 0.4179], ["O", 0.9282, 0.9851, 0.5682], ["O", 0.5145, 0.6693, 0.7741], ["Nb", 0.1497, 0.4113, 0.5313], ["Nb", 0.4761, 0.8286, 0.637], ["O", 0.1272, 0.9025, 0.8227], ["O", 0.354, 0.6834, 0.6126], ["Nb", 0.8283, 0.14, 0.269], ["O", 0.7403, 0.8992, 0.5021], ["Be", 0.0889, 0.375, 0.9537], ["O", 0.2994, 0.4555, 0.1815], ["O", 0.0691, 0.5059, 0.2042], ["Be", 0.7913, 0.9874, 0.6004], ["O", 0.1691, 0.3531, 0.0637], ["O", 0.2074, 0.1959, 0.2451], ["Nb", 0.3908, 0.5167, 0.7323], ["O", 0.8146, 0.7384, 0.3172], ["O", 0.0893, 0.8539, 0.5947], ["O", 0.9122, 0.2696, 0.2134], ["O", 0.1472, 0.682, 0.7519], ["O", 0.747, 0.3352, 0.5663], ["O", 0.5914, 0.2198, 0.4534], ["Be", 0.4839, 0.2753, 0.7938], ["O", 0.5431, 0.8468, 0.934], ["O", 0.1228, 0.0033, 0.0519], ["O", 0.9492, 0.7765, 0.8019], ["O", 0.4617, 0.1461, 0.8229], ["O", 0.7715, 0.9639, 0.2436], ["Be", 0.7175, 0.2055, 0.5218], ["Nb", 0.1973, 0.7071, 0.5941], ["Nb", 0.8818, 0.3939, 0.6385], ["Nb", 0.4276, 0.7632, 0.9079], ["O", 0.577, 0.5806, 0.2144], ["O", 0.8961, 0.7464, 0.5597], ["Be", 0.3586, 0.1301, 0.9006], ["Nb", 0.9863, 0.9623, 0.7214], ["O", 0.2216, 0.7851, 0.4401], ["Be", 0.6491, 0.3732, 0.663], ["O", 0.3619, 0.854, 0.7679], ["Be", 0.6496, 0.9191, 0.2644], ["O", 0.433, 0.2669, 0.2416], ["O", 0.3225, 0.6072, 0.859], ["O", 0.9892, 0.8262, 0.1312], ["Be", 0.0341, 0.2453, 0.752], ["Nb", 0.5407, 0.1683, 0.3197], ["O", 0.0087, 0.8495, 0.392], ["Be", 0.897, 0.6574, 0.7544], ["O", 0.6737, 0.1808, 0.2256], ["O", 0.3973, 0.8448, 0.2924], ["O", 0.5958, 0.2701, 0.7268], ["O", 0.7492, 0.5821, 0.5481], ["O", 0.0657, 0.1053, 0.7204], ["O", 0.1218, 0.7116, 0.9615], ["O", 0.6052, 0.7309, 0.5739], ["Nb", 0.7641, 0.7423, 0.4841], ["O", 0.8154, 0.9337, 0.7322], ["O", 0.9887, 0.3978, 0.5022], ["O", 0.0733, 0.2448, 0.8915], ["Nb", 0.2347, 0.1393, 0.3968], ["Nb", 0.4668, 0.7061, 0.2166], ["Be", 0.1764, 0.4641, 0.1404], ["O", 0.3842, 0.086, 0.3876], ["O", 0.5578, 0.9979, 0.3189], ["O", 0.7536, 0.6965, 0.0551], ["Nb", 0.6563, 0.5998, 0.6879], ["O", 0.9538, 0.0188, 0.884], ["O", 0.9002, 0.2672, 0.7265], ["O", 0.3499, 0.6337, 0.3106], ["Nb", 0.3019, 0.282, 0.1425]]}, "run_times": ["r²SCAN and HSE06 on the channel's crystal in our DFT code (8 atoms): 26 s on 16 vCPUs (Intel Xeon).", "melt and quench of the insulator on the channel with PET-MAD, 10 runs (225 atoms): 705 to 1,757 s each on 16 vCPUs (AMD EPYC, Intel Xeon).", "r²SCAN relaxation of the stack in our DFT code, 10 runs (225 atoms): 147 to 414 s each on 16 vCPUs (AMD EPYC, Intel Xeon).", "melt, quench and vibrations of the glass with PET-MAD, on its energy's gradient, 6 runs (110 atoms): 6,662 to 7,071 s each on 4 vCPUs (AMD EPYC).", "r²SCAN relaxation of the glass in our DFT code, 6 runs (110 atoms): 147 to 1,696 s each on 16 vCPUs (AMD EPYC, Intel Xeon).", "levels of the glass in our DFT code, once with HSE06 and twice with dielectric-dependent PBE0, 6 runs (110 atoms): 192 to 618 s each on 16 vCPUs (AMD EPYC)."]}